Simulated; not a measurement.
{"fragment": "CH2CHCCH", "formula": "C4H4", "face": "tetragonal MoSi₂(110)", "about": "Part of a network of reactions for the thermal atomic layer deposition of MoSi2 on itself. The slab was cut from the crystal at rev-vdW-DF2's lattice (a = 3.215, c = 7.867 Å), and is 6.8 Å thick, with its lowest 50% of atoms held and Mo and Si outermost. In rev-vdW-DF2 its surface energy is 8% above that of the lowest face that was tried, (112), at chemical potentials midway between those of the film's equilibria with its two neighbouring solids. In rev-vdW-DF2's tests of this slab with Cl, CO and an adatom, a finer k-mesh than the energies' moved an energy of adsorption by up to 0.005 eV (0.2%), a wider cell (where the site was the same) by 0.007 eV (0.3%), and more held layers by 0.04 eV (2.1%), where the percentages are of those energies' mean size. The film is taken to be this form of the crystal, though it may grow in another, or be amorphous.", "method": "Plane-wave PAW DFT. rev-vdW-DF2 made the structures and vibrations, from starts that learned potentials proposed, and r²SCAN+rVV10, optB88-vdW and RPBE are single points on those structures. optB88-vdW is close kin to rev-vdW-DF2, so their agreement shows little, and RPBE has no dispersion, so it binds large fragments too weakly. A star marks what is adsorbed. Each fragment is alone in its cell on a clean face, where a film that grows is crowded and rough. Energies are electronic, with no zero-point energy unless they say so. The slab is Mo28Si56, with its lowest 42 atoms held, in a cell of 1.25 nm² by 22.5 Å, with a dipole correction. Its k-mesh is 2×2 shifted for structures and 3×3 for energies, which are extrapolated from a Gaussian smearing of 0.2 eV. Each energy had a search for lower electronic states. rev-vdW-DF2's also tested for a magnet, and the other methods have spin only where it found one. Free molecules and solids were relaxed in rev-vdW-DF2 too, in cells and meshes of their own, and each method has one cutoff for them and the slab. Atoms count as bonded within 1.22 times the sum of their covalent radii plus 0.1 Å, and hollows of different stacking aren't told apart. Wavenumbers are with the slab held still, so by the reduced mass the stretch of a bond to one of its atoms is too low, by up to about half where that atom is much the lighter.", "search": "The learned potential PET-MAD relaxed 112 starts, which were made by docking it at random sites. It then tried 64 changes to the lowest. Another learned potential relaxed 144 more starts. DFT relaxed 5 of the proposed structures.", "known_errors": ["Against 9 binding energies of H, O and small molecules on Ru, Rh and Ir, derived from measurements, the mean absolute error was 0.33 eV (29% of the mean size) in rev-vdW-DF2, 0.49 (43%) in r²SCAN+rVV10, 0.33 (29%) in optB88-vdW and 0.29 (25%) in RPBE. In rev-vdW-DF2, all of them were too strong. RPBE's error is mostly that of NH₃ and two alkanes, which it binds too weakly or not at all. In rev-vdW-DF2, 7 differences between them of over 0.2 eV (0.61 on average) were 25% off, and 100% had the right sign. So rev-vdW-DF2 missed our pass mark (0.2 eV and 25%, with differences under 50% off and 85% right in sign). Trends between faces are barely tested. No measured case had a halogen, a precursor or a large ligand, or was on Mo or a compound.", "A random 75 early fragments were searched again, about three times as hard and from another seed. In rev-vdW-DF2 that found a state over 0.1 eV lower (3% of a mean formation energy) in 6 of them, by at most 0.8 eV. The larger ones among them had had about 50 to 65 starts on PET-MAD, where later ones have 112."], "adsorption_energy_eV": {"reaction": "CH2CHCCH(g) → CH2CHCCH*", "rev-vdW-DF2": -3.42, "r²SCAN+rVV10": -3.65, "optB88-vdW": -3.27, "RPBE": -2.15, "range": "1.50 eV, 48% of their mean size (0.38 eV without RPBE)", "signs": "agree"}, "formation_energy_eV": {"reaction": "4 CH4(g) → CH2CHCCH* + 6 H2(g)", "rev-vdW-DF2": 3.48, "r²SCAN+rVV10": 3.98, "optB88-vdW": 3.53, "RPBE": 4.97, "range": "1.49 eV, 37% of their mean size (0.50 eV without RPBE)", "signs": "agree"}, "desorption": {"about": "Whole, by detailed balance with an ideal gas, assuming that every collision sticks with no barrier, on 15 sites a nm². It may react sooner. The adsorbate's atoms vibrate harmonically on a rigid slab, with imaginary modes and those under 50 cm⁻¹ raised to that, which understates the entropy of what is loosely bound.", "°C": [200, 300, 400], "rev-vdW-DF2_zero_point_change_on_adsorbing_eV": 0.11, "free_energy_of_adsorption_at_10_Pa_eV": {"rev-vdW-DF2": [-1.86, -1.54, -1.22], "r²SCAN+rVV10": [-2.08, -1.76, -1.44], "optB88-vdW": [-1.7, -1.39, -1.07], "RPBE": [-0.58, -0.27, 0.05]}, "log10_rate_constant_per_s": {"rev-vdW-DF2": [-15.7, -9.5, -5.2], "r²SCAN+rVV10": [-18.1, -11.5, -6.8], "optB88-vdW": [-14.1, -8.2, -4.0], "RPBE": [-2.2, 1.7, 4.3], "range": [15.9, 13.2, 11.1], "range_without_RPBE": [4.0, 3.3, 2.8]}}, "in_rev-vdW-DF2": {"bonded": "C to 1 Mo and 1 Si (×2); C to 1 Mo (×2)", "bonds_to_the_slab_Å": {"C1–Si(s)": [1.85], "C1–Mo(s)": [2.32], "C3–Si(s)": [1.9], "C3–Mo(s)": [2.23], "C4–Mo(s)": [2.31], "C6–Mo(s)": [2.42]}, "own_bonds_Å": {"C1–H2": 1.1, "C1–C3": 1.43, "C3–C4": 1.44, "C4–H5": 1.1, "C4–C6": 1.42, "C6–H7": 1.09, "C6–H8": 1.09}, "bader_charge_e": -1.83, "bader_charges_e": {"C1": -0.89, "H2": 0.03, "C3": -0.77, "C4": -0.13, "H5": 0.03, "C6": -0.17, "H7": 0.04, "H8": 0.02}, "work_function_eV": {"clean": 4.45, "with_it": 4.28}, "d_band_centre_of_the_bonded_atoms_when_clean_eV": -0.11, "largest_move_of_a_slab_atom_Å": 0.29, "wavenumbers_cm-1": "171 228 298 320 376 456 562 623 713 730 796 874 930 984 1062 1124 1171 1278 1368 1449 2989 3008 3027 3107", "poses_and_their_eV_above_it_on_the_structures_mesh": [["C to 1 Mo and 1 Si (×2); C to 1 Mo (×2)", 0.0], ["C to 1 Mo and 1 Si (×3); H to 1 Mo", 0.15], ["C to 1 Mo and 1 Si; C to 1 Mo and 2 Si; C to 1 Mo (×2)", 0.16], ["C to 1 Mo and 1 Si (×2); C to 1 Mo; H to 1 Mo", 0.17], ["C to 1 Mo and 1 Si (×2); C to 1 Mo; C to 1 Si", 0.5]], "structure_Å": "C1 0.00 0.00 1.50; H2 -0.72 -0.21 2.30; C3 1.38 -0.34 1.62; C4 1.64 -1.64 2.16; H5 2.67 -2.00 2.29; C6 0.55 -2.51 2.42; H7 -0.41 -2.14 2.79; H8 0.78 -3.54 2.72; Si(s) -0.40 1.06 0.05; Mo(s) 0.57 -1.78 0.11; Si(s) 2.38 0.45 0.20"}, "run_times": ["a search for a fragment's poses with the learned potential PET-MAD (92 atoms): 611 s on 16 vCPUs (AMD EPYC).", "relaxations with a learned potential, and not DFT (92 atoms): 23 s on one shared H100.", "rev-vdW-DF2 relaxation of a slab, 6 runs (84 to 92 atoms): 23 to 261 s each on 16 vCPUs (AMD EPYC, Intel Xeon).", "rev-vdW-DF2 single point on a slab, with a search for lower electronic states, 3 runs (84 to 92 atoms): 35 to 448 s each on 16 vCPUs (AMD EPYC, Intel Xeon).", "r²SCAN+rVV10 single point on a slab, with a search for lower electronic states, 2 runs (84 to 92 atoms): 147 to 251 s each on 16 vCPUs (AMD EPYC, Intel Xeon).", "optB88-vdW single point on a slab, with a search for lower electronic states, 2 runs (84 to 92 atoms): 58 to 63 s each on 16 vCPUs (AMD EPYC, Intel Xeon).", "RPBE single point on a slab, with a search for lower electronic states, 2 runs (84 to 92 atoms): 101 to 102 s each on 16 vCPUs (Intel Xeon).", "rev-vdW-DF2 force constants of an adsorbate by finite differences in the DFT code, 2 runs (92 atoms): 329 to 413 s each on 16 vCPUs (AMD EPYC, Intel Xeon)."]}